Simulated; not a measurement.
{"formula": "Y4RuCu2Zn", "space_group": "R-3m", "property": "optical response and colour of a metal", "method": {"name": "r²SCAN", "program": "dft", "known_error": "In our tests on 21 metals, its reflectance near 633 nm missed the measured one by 4 percentage points in the median, but by 19 to 28 in copper, TiN and AuAl₂, and in an earlier test by 38 in VN."}, "notes": ["The spectrum is that of independent particles, without local fields or spin–orbit coupling. The free electrons' damping isn't calculated, but taken as 0.1 eV. The transitions between bands are smeared by 0.1 eV, and their lifetimes, which would smooth peaks and dips, are left out.", "A reflectance is a flat surface's at normal incidence, and the colour is that of its mirror reflection in daylight. They and ε are means over polarisations. The film is free-standing and has that mean ε, and the sunlight is AM1.5G. The sphere is far smaller than the wavelength, and a value for a range is a mean over photon energy.", "r²SCAN puts the filled d bands of Cu too high, so any transitions from them begin too low, in a true metal by some tenths of an eV.", "The lowest plasmon is taken as the first energy at which ε₁ rises through zero with an ε₂ under 2, or under 5 if that zero is sharp. The strongest peak of energy loss can lie far higher. Over 8 eV ε₁ often grazes zero, so the plasmon can be many eV wide, and another zero could have counted. Its energy hasn't been tested against measurement."], "structure": {"cell": {"a": 4.917, "c": 23.98}, "sites": [["Y", "6c", 0, 0, 0.1205], ["Y", "6c", 0, 0, 0.3712], ["Ru", "3a", 0, 0, 0], ["Cu", "6c", 0, 0, 0.2476], ["Zn", "3b", 0, 0, 0.5]], "relaxed_in": "r²SCAN", "starting_structure": "a calculated one from the Alexandria database"}, "values": {"unscreened_plasma_energy_of_free_electrons_eV": 4.34, "least_unscreened_plasma_energy_over_polarisations_eV": 4.28, "polarisation_of_plasmon_and_onset": "none, as they are those of the mean ε", "lowest_plasmon_eV": 12.52, "interband_onset_eV": null, "reflectance_percent": {"450 nm": 42, "550 nm": 46, "633 nm": 50, "650 nm": 49}, "permittivity_at_633_nm": {"ε1": -1.3, "ε2": 14}, "interband_ε2": {"0.5 eV": 68, "0.75 eV": 45, "1 eV": 20, "1.25 eV": 12, "1.5 eV": 13, "2 eV": 13, "3 eV": 8.8, "5 eV": 7.8}, "plasmonic_quality_−ε1/ε2_at_633_nm": 0.09, "colour_CIELAB": {"L*": 74, "a*": 0, "b*": 6, "C*": 6}, "sunlight_absorbed_by_an_opaque_piece_percent": 43, "daylight_through_a_10_nm_film_percent": 35, "width_of_hyperbolic_range_eV": 0.0, "absorption_of_a_small_sphere_in_water_um2_per_um3": {"400 to 700 nm": 22, "700 to 1350 nm": 8.5}, "mean_interband_ε2_from_800_to_2500_nm": 28}, "ground_state": {"method": "r²SCAN", "program": "dft", "energy_above_hull_meV_per_atom": 10, "magnetic_order": "none"}, "notes_on_the_results": {"notes": ["The free electrons' plasma energy is 4.34 eV (4.4 across c and 4.3 along c). The mean ε₁ first rises through zero at 2.79 eV, but with an ε₂ of 9.1 that is too damped to count as a plasmon. The lowest zero that is sharp, or has little loss, is the plasmon at 12.52 eV.", "Up to 8 eV, the mean ε₂ of the transitions between bands has a local peak of 13 at 4.2 eV. It is already over 1 at 0.3 eV, the lowest energy that is looked at, so no onset is given. A clear window, in which it stays under 1 just above the plasmon, is looked for only where the plasmon lies under 5 eV.", "At 633 nm, depending on the polarisation, it reflects 48% across c and 52% along c, a contrast of 3 points by the unrounded values.", "The absorption of a small sphere of it in water has no strong, clear peak between 0.5 and 5 eV, but rises to 68 μm² per μm³ by 5 eV. The sphere's plasmon needs ε₁ near −3.5 and a small ε₂.", "From 2.34 eV to 2.51 eV, ε₁ is negative for one polarisation and positive for another, and that is the widest of several such stretches. But to count as hyperbolic it has to be larger in size than ε₂ in both, and no such range is 0.05 eV wide. Within that stretch it comes nearest at 2.40 eV, where ε is 0.26 + 11i across c and −2.0 + 12i along c."]}, "run_times": {"this_property": ["r²SCAN single point with independent-particle optics (8 atoms, 392 k-points, 130 bands, k·p interpolation between the k-points): 70 s on 4 vCPUs (AMD EPYC)."]}}